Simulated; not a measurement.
{"formula": "Cs2NbI2Cl4", "space_group": "I4/mmm", "property": "magnetic ground state among collinear orders", "method": {"name": "r²SCAN+rVV10", "program": "dft", "known_error": "On insulators without a U in our tests, it told rightly whether a magnet has a net moment or is an antiferromagnet in 124 of 135, missed measured ordered moments by 0.4 μB on average, and gave an order to 9 of 22 that really have none. Its competing phases and elements may have used any of our builds. Put on one zero, their energies agreed within 0.13 meV per atom in nine of ten, but about one magnetic run in fifty ended in another state."}, "notes": ["The moments are spins alone, and a site's is that within a sphere whose radius is about 0.4 of its atom's shortest bond. That holds only a third to three quarters of a 4d or 5d ion's spin.", "The values with spin–orbit coupling rest on a further run, with no atom moved and the spins started along c. All the others leave it out.", "Without a U, the gap in r²SCAN+rVV10 of a compound with moments on an open d shell can be several times too narrow."], "caution": "Some of these results are doubtful; see the notes after them.", "values": {"magnetic_order": "ferromagnetic", "kind_of_order_is_decided_in_this_method": false, "net_moment_μB_per_formula_unit": 1.0, "magnetisation_T": 0.038, "site_moments_μB": {"Nb": 0.63}, "with_spin_orbit": {"sizes_of_spin_moments_μB": {"Nb": 0.63}, "net_spin_moment_μB_per_formula_unit": 1.0}, "without_it_on_the_same_k_points": {"sizes_of_spin_moments_μB": {"Nb": 0.63}, "net_spin_moment_μB_per_formula_unit": 1.0}, "list_of_orders_from_another_structure_or_filling": [{"order": "parallel spins", "energy_meV_per_magnetic_atom": 0}, {"order": "spins opposed in half of the Nb–Nb pairs at 7.51 Å", "energy_meV_per_magnetic_atom": 0.7}, {"order": "spins opposed in all of the Nb–Nb pairs at 7.51 Å", "energy_meV_per_magnetic_atom": 2.5}]}, "structure": {"cell": {"a": 7.764, "c": 10.249}, "sites": [["Cs", "4d", 0, 0.5, 0.25], ["Nb", "2a", 0, 0, 0], ["I", "4e", 0, 0, 0.2755], ["Cl", "8h", 0.2201, 0.2201, 0]], "relaxed_in": "r²SCAN+rVV10", "starting_structure": "a calculated one from the Alexandria database"}, "ground_state": {"method": "r²SCAN+rVV10", "program": "dft", "energy_above_hull_meV_per_atom": 11}, "notes_on_the_results": {"notes": ["By their coarse meshes of k-points, the list's energies can be several meV off.", "The runs in the list of orders had another structure, spin state or filling of the orbitals than the ground state, so their energies don't measure the coupling of its spins.", "The magnetic order is undecided, since the lowest states are too close to rank with confidence. One of them has opposed spins and no net moment, and the values are for another.", "This is the lowest state found from nine collinear starts. The list's distances and energies, per Nb, are from rougher runs with fewer k-points, on one structure close to the final one. With the two compared states relaxed and with the full k-points, the best other state lies 0.7 meV per Nb higher.", "Parallel spins gain 69 meV per Nb on leaving the crystal's symmetry, under which the electrons share a degenerate level's orbitals equally. That comes from filling some of those orbitals rather than others, together with the distortion, and mostly from the filling if the atoms hardly move.", "A distortion to a lower symmetry shifts atoms by up to 0.02 Å, which is averaged out in the structure that is given."]}}